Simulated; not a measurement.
{"property": "local vibrational modes of a defect", "host": "bulk hexagonal BN", "formula": "BN", "defect": "O on a site of N paired with a vacancy of B", "symbol": "O_N–v_B", "charge": "-2", "space_group_of_the_host": "P6_3/mmc", "series": ["Local modes of O on a site of N paired with another defect, in bulk hexagonal BN", "Local modes of O_N–v_B in bulk hexagonal BN, by charge", "Local modes of O_N–v_B(-2) across hosts"], "method": "Every value is calculated by DFT, and not measured, in the plane-wave PAW program VASP 6.6.1, and is in the meta-GGA r²SCAN unless it's under another method's name. The cell has 96 sites, on the measured lattice (Wyckoff, Crystal Structures, volume 1, 1963), with one mean-value k-point, a cutoff of 500 eV and the PAW files B_GW, N_GW_new and O_GW_new. Its charge has a uniform background, and its forces no correction for that. Each run began with a rough one in PBEsol, from neutral atoms, whose mismatch in charge can set off a BRMIX warning there. The form and spin that it starts from were the lowest at this charge in HSE06, in a search of many sites, shapes and spins in our DFT code, on an earlier build, in which this charge is stable for some Fermi levels. That leaves out states whose carrier spreads into the host's bands. Such a search misses a lower form in about 4% of cases. r²SCAN relaxed that start, and moved the light atom (O#1) by ±0.02 Å along three axes. The other force constants began as the perfect supercell's in r²SCAN, with guessed springs for new bonds. Those that a local mode needs were then calculated, by further moves along it, until at least 95% of it lay along calculated moves. That analysis is by our own code. To compare methods, the screened hybrid HSE06 and the GGAs PBEsol and RPBE were each set to relax the defect in that cell, and to move one light atom there along its stiffest axis. All keep that one lattice. Each method's own would change its values. There is no dispersion term, spin–orbit coupling, temperature or zero-point expansion of the lattice.", "lab_check": "For modes of heavier atoms, r²SCAN passed a check against 45 measured lines in semiconductors, with none in an oxide. It found no mode for one. Its harmonic values of the rest were 2.0% off on average and 9% at worst, and its changes between defects in one host were 8% off, with the right sign in 269 of the 270 that were over 3%. HSE06 was about 2% off, and PBEsol and RPBE 3 to 4% too low. Over both H and heavier atoms, 45 isotope shifts were 4.6% off. Most of the measured lines were read in abstracts, reviews and tables, and no mode in a gap of the host's bands was among them.", "known_error": "In 95 defects in oxides, nitrides and other crystals with wide gaps, a cell of about twice this size changed local modes by 0.5% on average and 2.6% at most, but for one that relaxed otherwise. A 2×2×2 k-mesh changed those of about 120 defects by 0.2% on average and 3% at most. Harder PAW files at 950 eV changed 115 defects' modes by 0.5% on average and 7% at most. Moving every atom changed three defects' by at most 0.2%. A mode near a band's edge can count as local in one cell and not in another, and one can be missed if it's weakly localised, above all in a gap, or if it lies mostly on a displaced neighbour. Under 1,000 cm⁻¹ HSE06's values, which come from its forces, are now and then rough. ", "definitions": "A local mode here lies outside the perfect crystal's phonon bands (over 1% above their top, or in a gap and 2.5% clear of them), and has at least 30% of its kinetic energy on the light atoms and their neighbours. The defect's other atoms may have modes of their own, which are given apart, and only where they were calculated and lie over 2% above the bands. The point group is that of the atoms within about 3 Å of the defect, to 0.05 Å. Modes that it makes degenerate are given as one, at their mean, since the cell's shape and its k-points can split them, and can lower the point group too. Wavenumbers are harmonic unless they're called anharmonic, and are for each element's commonest isotope. Whether a mode shows in infrared absorption or Raman scattering isn't calculated. A light atom's force constants and own wavenumbers are with every other atom held, along its three principal axes, and aren't lines of a spectrum. Its quartiles are those of the wavenumbers among which its kinetic energy along that axis is shared once all atoms move. Inside the host's bands these are rough, since they rest mostly on the perfect crystal's force constants, and are no sharp lines. A small v is a vacancy.", "structure_in_r²SCAN": {"shape": "One O lies on a 3-fold site of N, with 2 B at 1.38 Å. A 3-fold site of B is empty, 1.56 Å from the O. Of the host's other atoms, these have drawn together: N–B from 3.33 to 1.66 Å and B–N from 3.33 to 1.67 Å.", "point_group": "C2", "atoms_Å": {"O#1": "0.000 0.000 0.000", "B#2": "0.076 -1.371 -0.080", "B#3": "-1.147 0.754 0.086", "N#4": "2.774 -0.028 -0.874", "B#5": "2.611 0.058 -2.526", "B#6": "1.353 2.235 2.520", "N#7": "1.367 2.405 0.863"}, "largest_force_left_eV/Å": 0.005}, "electrons_in_r²SCAN": {"net_spin_μB": 0, "least_gap_within_one_spin_at_the_k_point_eV": 3.96, "energies_of_other_net_spins_above_it_unrelaxed_eV": {"2 μB": 3.97}}, "top_of_the_host's_phonon_bands_in_r²SCAN": "1541 cm⁻¹, from the force constants of a perfect cell of 168 sites. Those lack the long-range field of the longest longitudinal optical waves, which may lie higher, or in a gap. Without that field a gap among the optical bands can also close, and a mode in it then isn't listed.", "local_modes": "In r²SCAN none was found about O#1, whose motion is shared among the host's own modes, or only weakly localised.", "light_atoms_in_r²SCAN": [{"atom": "O#1", "neighbours_Å": {"B#2": 1.375, "B#3": 1.375}, "angle_between_them_°": 127, "principal_axes": [{"axis": "-0.50 0.87 0.07", "force_constant_eV/Å²": 55.1, "own_wavenumber_cm⁻¹": 968, "quartiles_cm⁻¹": [530, 970, 1250]}, {"axis": "0.87 0.50 0.00", "force_constant_eV/Å²": 26.5, "own_wavenumber_cm⁻¹": 672, "quartiles_cm⁻¹": [410, 570, 770]}, {"axis": "0.04 -0.06 1.00", "force_constant_eV/Å²": 5.17, "own_wavenumber_cm⁻¹": 296, "quartiles_cm⁻¹": [120, 170, 260]}]}], "own_wavenumber_of_O#1_along_its_stiffest_axis": {"by_method_cm⁻¹": {"r²SCAN": 968, "HSE06": 978, "PBEsol": 957, "RPBE": 954}, "methods'_range_as_%_of_their_mean": 2.5}, "bonds_by_method_Å": {"mean from O#1 to B#2 and B#3": {"r²SCAN": 1.375, "HSE06": 1.373, "PBEsol": 1.379, "RPBE": 1.382}}, "host_crystal": {"primitive_cell_Å": ["2.5040 0.0000 0.0000", "-1.2520 2.1685 0.0000", "0.0000 0.0000 6.6610"], "supercell_matrices": {"96 sites": [[3, 0, 1], [-3, 0, 1], [-2, -4, -1]]}}, "run_times": ["r²SCAN relaxation, force constants and local modes, in VASP, in the small cell (95 atoms): 1,515 s on 16 vCPUs (AMD EPYC).", "HSE06 relaxation and displacements, in VASP, in the small cell (95 atoms): 3,054 s on 16 vCPUs (Intel Xeon).", "PBEsol relaxation and displacements, in VASP, in the small cell (95 atoms): 278 s on 16 vCPUs (Intel Xeon).", "RPBE relaxation and displacements, in VASP, in the small cell (95 atoms): 338 s on 16 vCPUs (AMD EPYC).", "r²SCAN single point at another spin, in VASP, in the small cell (95 atoms): 156 s on 16 vCPUs (AMD EPYC)."]}